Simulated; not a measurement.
{"formula": "Al3.5Co0.5C3", "space_group": "R-3m", "property": "random alloy", "of": {"alloy": "(Al1-xCox)4C3", "x": 0.125}, "method": {"name": "r²SCAN on a special quasirandom cell of 56 atoms, at 0 K and without the entropy of mixing; the gap is HSE06's without spin–orbit coupling, from that cell's highest filled level to its lowest empty one", "program": "The DFT code, and icet 4.0 for the arrangement", "known_error": "In our tests on 44 magnetic insulators of 3d metals, HSE06 missed the measured gap, mostly an edge of absorption, by 0.7 eV on average, and was usually too wide."}, "notes": ["The gap is that of one small arrangement, whose outermost levels may lie on a few atoms, so it can differ in a larger cell.", "HSE06 can hold up the moments of an open d shell, and open a false gap in a compound that is really a metal, or make a real gap far too wide.", "The cell holds only 4 Co atoms, so it is a rough stand-in for a random alloy.", "The distances are means over each shared site's 4 nearest atoms.", "Co is spread evenly over 2 kinds of site, though real atoms may prefer one.", "r²SCAN puts the magnetic metals Cr, Fe and Co too low in energy beside many of their compounds, so one that has been made can seem unstable, most of all where that element is among its competing phases. In our tests, the formation energies of CoSb, Co₂P, Zr₂Co, HfCo₂, FeGe, FeSi and Cr₃Si lay about 0.1 to 0.2 eV per atom above measured ones, but those of Pt's alloys with Cr or Fe (CrPt₃, FePt, FePt₃ and Fe₃Pt) lay about as far below."], "caution": "Some of these results are doubtful; see the notes after them.", "structure": {"cell": {"a": 3.326, "c": 24.848}, "sites": [[{"Al": 0.875, "Co": 0.125}, "6c", 0, 0, 0.1304], [{"Al": 0.875, "Co": 0.125}, "6c", 0, 0, 0.2951], ["C", "3a", 0, 0, 0], ["C", "6c", 0, 0, 0.2167]], "relaxed_in": "r²SCAN", "starting_structure": "one between the relaxed Al4C3 and Co4C3, both begun in the structure of Al4C3, which is a measured one from the Crystallography Open Database"}, "values": {"band_gap_eV": 0.88, "mixing_energy_meV_per_atom": 86.1, "interaction_parameter_eV_per_shared_site": 1.378, "formation_energy_eV_per_atom": -0.05, "net_spin_moment_μB_per_atom": 0.11, "mean_sizes_of_spin_moments_in_atomic_spheres_μB": {"Co": 1.58}, "density_g_per_cm3": 3.35, "volume_Å3_per_atom": 11.34, "volume_above_vegards_law_percent": 1.7, "mean_nearest_neighbour_distances_Å": {"Al–C": 2.05, "Co–C": 2.05}}, "ground_state": {"method": "r²SCAN", "program": "dft", "energy_above_hull_meV_per_atom": 192}, "notes_on_the_results": {"notes": ["Those differ slightly, which adds to the error of any difference between the runs, and can by itself fail a check.", "Among measured and predicted phases the hull is of Al4C3 (R-3m), CoAl (Pm-3m) and C, and lies 106 meV per atom below the end members in this structure, from which the mixing energy is taken.", "Neither end member was found to have moments, and the cell was started with parallel spins on Co. Another cell, which was started without spin, gave a mixing energy of 117.5 meV per atom, at x = 0.125. No other start was tried, so a lower state may exist.", "Of its spins, 1 of the 4 on Co ended against the net moment, and 1 of the 4 on Co had turned over.", "The structure is the supercell's average, in Al4C3's symmetry, and the atoms lie up to 0.16 Å from its sites. A learned potential took the relaxation's first steps, and DFT finished it.", "The formation energy is relative to fcc Al, ferromagnetic fcc Co (lower in r²SCAN than its usual form) and graphite."]}, "run_times": {"this_property": ["r²SCAN single point, 2 runs (7 atoms): 3 s (121 k-points, spin-polarised) and 3 s (578 k-points) on 4 vCPUs (AMD EPYC).", "r²SCAN relaxation (7 atoms, 121 k-points, 5 steps): 3 s on 4 vCPUs (AMD EPYC).", "r²SCAN single point with band energies, 2 runs (7 atoms, 121 k-points): 3 s (bands at 95 k-points) and 9 s (bands at 22 k-points) on 4 vCPUs.", "The learned potential PET-OMat, first guess at the structure, which DFT may not use (7 atoms): 11 s on 4 vCPUs (AMD EPYC).", "r²SCAN single point, 16 runs: from 5 s (7 atoms, 784 k-points, light settings) to 41 s (7 atoms, 1,200 k-points) on 4 vCPUs, summing to 4.5 min.", "r²SCAN single point, 5 runs: from 12 s (14 atoms, 392 k-points, spin-polarised, light settings) to 5.9 min (56 atoms, 150 k-points, spin-polarised) on 16 vCPUs (Intel Xeon), summing to 10 min.", "r²SCAN relaxation, 4 runs (7 atoms): from 7 s (722 k-points, 8 steps) to 38 s (200 k-points, spin-polarised, 9 steps) on 4 vCPUs, summing to 86 s.", "r²SCAN relaxation, 3 runs (56 atoms): from 88 s (72 k-points, 3 steps) to 8.8 min (150 k-points, spin-polarised, 5 steps) on 16 vCPUs (Intel Xeon), summing to 16 min.", "r²SCAN single point (7 atoms, 98 k-points, spin-polarised): 42 s on 4 vCPUs (AMD EPYC).", "r²SCAN single point with band energies (7 atoms, 784 k-points, bands at 324 k-points): 16 s on 4 vCPUs (Intel Xeon).", "r²SCAN single point with band energies, 3 runs (56 atoms, 150 k-points, spin-polarised): from 5.4 min (bands at 15 k-points) to 12 min (bands at 127 k-points) on 16 vCPUs (Intel Xeon), summing to 24 min.", "The learned potential PET-OMat, relaxations of the shaken end members, with the choice of their supercell (56 atoms): 14 s on 4 vCPUs (Intel Xeon).", "icet and the learned potential PET-OMat, search for a special quasirandom structure, and its relaxation to start DFT from (56 atoms): 27 s on 4 vCPUs (Intel Xeon).", "r²SCAN relaxation, unconverged (56 atoms, 72 k-points, 6 steps): 3.6 min on 16 vCPUs (Intel Xeon).", "r²SCAN relaxation, with its SCF unconverged (56 atoms, 72 k-points, spin-polarised): 13 min on 16 vCPUs (Intel Xeon).", "r²SCAN relaxation, unconverged (56 atoms, 72 k-points, spin-polarised, 6 steps): 61 min on 32 vCPUs (Intel Xeon).", "HSE06 single point with band energies (56 atoms, 18 k-points, bands at 6 k-points, spin-polarised): 5.1 min on 32 vCPUs (Intel Xeon).", "HSE06 single point (56 atoms, 18 k-points, spin-polarised): 2.6 min on 32 vCPUs (Intel Xeon).", "Together these used 55 vCPU-hours.", "Its runs, timed or not, include those on its pure end members."]}}